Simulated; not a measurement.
{"formula": "K2Pt", "space_group": "Fm-3m", "property": "large polarons", "method": {"name": "r²SCAN, by Fröhlich's model and Feynman's solution of it, from the band masses, the Born charges and the vibrations at Γ", "program": "dft", "known_error": "In our tests on six simple semiconductors and halides, the electrons' coupling lay within 20% of the value that follows from measurements in five (listed by Devreese, arXiv:cond-mat/0004497) and was half of it in CuCl (whose measured phonon we took from memory), and holes, edges of d or f bands and compounds of Pb, Bi or Po weren't tested."}, "notes": ["Spin–orbit coupling is left out. Where an edge is made of the levels of Pt, other than s levels, it can change that carrier's mass severalfold, and the other values change with the mass.", "Masses are in electron masses, at the polar phonons' energy from each band edge, and α is the Fröhlich coupling. The model leaves out short-range forces, which can trap a carrier whatever its α.", "The remaining notes are on the crystal's structure and ground state.", "In an intermetallic compound, boride, carbide or silicide of a transition metal, the gap in r²SCAN can be too wide as well as too narrow.", "With spin–orbit coupling a gap in r²SCAN is usually too narrow, so it needn't be nearer the real one than the gap without."], "values": {"electron_frohlich_coupling": 1.86, "electron_polaron_binding_meV": 29, "electron_polaron_mass_m_e": 0.71, "hole_frohlich_coupling": 7.3, "hole_polaron_binding_meV": null, "hole_polaron_mass_m_e": null, "mean_longitudinal_polar_phonon_meV": 15}, "structure": {"cell": {"a": 7.547}, "sites": [["K", "8c", 0.25, 0.25, 0.25], ["Pt", "4a", 0, 0, 0]], "relaxed_in": "r²SCAN", "starting_structure": "a calculated one from the Materials Project"}, "ground_state": {"method": "r²SCAN", "program": "dft", "energy_above_hull_meV_per_atom": 139, "magnetic_order": "none"}, "notes_on_the_results": {"notes": ["ε∞ is 4.61 and ε₀ is 7.71, and 1/ε∞ − 1/ε₀, as a mean over directions, is 0.0874. The longitudinal polar modes that screen most lie at about 15 meV.", "Electrons, at L: the conductivity mass is 0.50, and α uses ⟨√m⟩² = 0.50. Summed over the polar modes, α is 1.86, and with a mean phonon of 15 meV the length √(ħ/2mω) is 22.3 Å. The polaron is bound by 28.9 meV, and its mass is 0.71.", "Holes, at X: the conductivity mass is 11, and α uses ⟨√m⟩² = 7.8. Summed over the polar modes, α is 7.30, and with a mean phonon of 15 meV the length √(ħ/2mω) is 5.7 Å. The polaron is bound by 130 meV, and its mass is 400. With the band's anisotropy, the coupling is taken to add to the polaron's mass as α = 8.21 would in a round band. The polaron's binding and mass count as no value, since so strongly coupled a carrier may well trap itself and hop, which a large polaron's model doesn't describe. Another valley at Γ, 0.05 eV further from the gap, is left out.", "The remaining notes are on the crystal's structure and ground state.", "An estimate puts this formula's other structure higher. It rests on a stored DFT result in the DFT code's r²SCAN+rVV10, shifted by a fit to the scale of the DFT code's r²SCAN. Only the shift depends on a structure that a learned potential relaxed."]}, "run_times": {"this_property": ["r²SCAN DFPT Γ-point phonons, permittivity and Born charges with their ground state (3 atoms, 5×5×5 k-mesh, further k-points of its own for the field's response): 21 s on 4 vCPUs (Intel Xeon).", "r²SCAN single point with band energies, 5 runs (3 atoms, 5×5×5 k-mesh): from 5 s (bands at 2 k-points) to 7 s (bands at 56 k-points) on 4 vCPUs (Intel Xeon), summing to 28 s.", "Together these used 3.3 vCPU-minutes."]}}